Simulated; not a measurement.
{"formula": "Ba2NiPt", "space_group": "R3m", "property": "electric field gradients and quadrupole couplings", "method": {"name": "r²SCAN+rVV10", "program": "our DFT code", "known_error": "These runs use our DFT code's usual PAW data, as the ground state did."}, "notes": ["The gradients are for atoms at rest. Vzz is the tensor's principal value of largest size. A coupling is the size of eQVzz/h, for the isotope's tabulated quadrupole moment Q (Stone, IAEA, INDC(NDS)-0833, 2021). A site's number counts its element's sites in the structure's order.", "Spin–orbit coupling is left out, which can move the gradients at and beside Pt. In our tests it moved some heavy elements' by next to nothing, and Bi's in Bi₂Se₃ by over half.", "We haven't compared a gradient at Pt with measurement, so the known error doesn't cover it.", "The gradients are those of the magnetic state, whose order, uneven filling of the orbitals or slight distortion can give a site a gradient or an asymmetry that the structure's symmetry forbids. Where it makes a site's atoms differ, the largest is given. An NQR line leaves out the hyperfine field of that order, which would split it."], "caution": "Some of these results are doubtful; see the notes after them.", "values": {"sites": {"Ba1": {"Vzz_1e21_V_per_m2": -7.69, "asymmetry": 0.0, "isotope": "137Ba", "quadrupole_coupling_size_MHz": 43.9, "highest_NQR_line_MHz": 21.9}, "Ba2": {"Vzz_1e21_V_per_m2": -7.69, "asymmetry": 0.0, "isotope": "137Ba", "quadrupole_coupling_size_MHz": 43.9, "highest_NQR_line_MHz": 22.0}, "Ni": {"Vzz_1e21_V_per_m2": -0.98, "asymmetry": 0.0, "isotope": "61Ni", "quadrupole_coupling_size_MHz": 3.83, "highest_NQR_line_MHz": 1.92}, "Pt": {"Vzz_1e21_V_per_m2": 17.2, "asymmetry": 0.0, "Vzz_axis": "along c"}}}, "structure": {"cell": {"a": 4.339, "c": 25.281}, "sites": [["Ba", "3a", 0, 0, 0], ["Ba", "3a", 0, 0, 0.1633], ["Ni", "3a", 0, 0, 0.4148], ["Pt", "3a", 0, 0, 0.7485]], "relaxed_in": "r²SCAN+rVV10", "starting_structure": "a calculated one from the Alexandria database"}, "ground_state": {"method": "r²SCAN+rVV10", "program": "our DFT code", "energy_above_hull_meV_per_atom": 88, "magnetic_order": "ferromagnetic", "kind_of_order_is_decided_in_this_method": false}, "notes_on_the_results": {"notes": ["By Löwdin's projections in our DFT code, Pt's d orbitals hold 9.12 electrons, and dxy + dx²−y² − (dxz + dyz)/2 − dz² is −0.11, with z along the axis of Vzz. These counts move charge from anions to cations, so they compare only between sites with like neighbours, and to about 0.03 electron. A positive imbalance makes Vzz more positive, but uneven p orbitals, which aren't counted, often outweigh it.", "The gradient at Pt is what is left of large parts that cancel.", "The gradient at Ni is less sure than the known error says. In our repeats of gradients over 0.3 × 10²¹ V/m² that passed our other checks, our DFT code's and VASP's sizes differed by over a quarter at 17 of 48 sites of Ni, against 4% of the sites of most other elements.", "At Ba1, Ba2 and Ni, a coarser mesh of k-points may change the gradient by up to a quarter, or by 0.04 × 10²¹ V/m² where it is small.", "The remaining notes are on the crystal's structure and ground state.", "The magnetic order is undecided, since the lowest states are too close to rank with confidence. DFT often gives a metal weak moments that the real one lacks, so this one's may not be real."]}, "run_times": {"this_property": ["Our DFT code, r²SCAN+rVV10 single point with electric field gradients (4 atoms, 8,788 k-points, spin-polarised): 3.5 min on 16 vCPUs (Intel Xeon).", "Our DFT code, r²SCAN+rVV10 single point with electric field gradients on a coarser k-mesh as a check (4 atoms, 3,200 k-points, spin-polarised): 6.6 min on 4 vCPUs (Intel Xeon).", "Our DFT code, r²SCAN+rVV10 single point (4 atoms, 2,048 k-points, spin-polarised): 51 s on 16 vCPUs (AMD EPYC).", "Together these used 96 vCPU-minutes."]}}